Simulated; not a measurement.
{"formula": "Y2SiO5", "space_group": "Pnma", "property": "phonon spectrum", "method": {"name": "harmonic phonons by finite displacements in r²SCAN", "program": "The DFT code for the forces and phonopy 4.13 for the interpolation, with our own scripts for the force constants and sums", "known_error": "In our tests of r²SCAN on insulators without moments, the highest optical frequency at Γ, without any longitudinal shift, was typically 1.3% from the measured one (91 crystals) and the entropy at 298 K 1.2% (62), with nine in ten within about 6 and 4%, but one soft polar mode was 30% too low."}, "notes": ["The force constants are from frozen waves at 12 distinct wavevectors, on a superlattice that is at least 14 Å across.", "The LO–TO splitting is from Born charges and ε∞ found by perturbation theory with r²SCAN.", "The optical frequencies at Γ are without the shift of the longitudinal modes.", "The sums over the modes are given whether or not the crystal survives to each temperature, and leave out anharmonicity and thermal expansion.", "An instability between the calculated wavevectors could be missed, as could a weak one to a uniform strain.", "The Debye temperature is that of a Debye spectrum with the same mean frequency, and can lie far from the usual one, which rests on the sound waves.", "The dispersion's lines are in the reciprocal axes of the conventional cell, and run from Γ up to the wave that doubles the primitive cell. A point with * is interpolated, which is least sure for the lowest branches, and can make a real mode imaginary. At ζ = 0 the longitudinal modes have their shift for that direction. Only the lowest and the highest modes are listed, and … stands for the rest.", "Wavevectors q are in the reciprocal axes of the conventional cell.", "The remaining notes are on the crystal's structure and ground state.", "The gap in r²SCAN is typically 20 to 30% too narrow, by our tests."], "caution": "The crystal's structure or ground state is in some doubt; see the notes after the results.", "structure": {"cell": {"a": 10.12, "b": 3.651, "c": 10.704}, "sites": [["Y", "4c", 0.0999, 0.25, 0.214], ["Y", "4c", 0.1395, 0.25, 0.5527], ["Si", "4c", 0.1827, 0.25, 0.8719], ["O", "4c", 0.0249, 0.25, 0.8436], ["O", "4c", 0.2228, 0.25, 0.0247], ["O", "4c", 0.2662, 0.25, 0.7342], ["O", "4c", 0.2772, 0.25, 0.3744], ["O", "4c", 0.4902, 0.25, 0.1055]], "relaxed_in": "r²SCAN", "starting_structure": "a calculated one from the Alexandria database"}, "values": {"has_imaginary_modes": false, "highest_frequency_cm-1": 1016, "optical_frequencies_at_gamma_cm-1": [59, 66, 68, 80, 90, 102, 108, 119, 121, 124, 133, 135, 140, 154, 156, 158, 158, 159, 165, 175, 182, 184, 193, 216, 219, 223, 227, 251, 252, 252, 260, 263, 272, 278, 283, 283, 285, 287, 289, 300, 301, 310, 312, 315, 322, 331, 356, 362, 367, 370, 400, 400, 409, 417, 420, 423, 424, 425, 426, 429, 466, 474, 515, 516, 521, 527, 527, 529, 537, 557, 567, 568, 570, 579, 580, 591, 603, 688, 690, 690, 691, 738, 755, 757, 758, 789, 794, 856, 877, 930, 962, 969, 992], "highest_longitudinal_frequency_at_gamma_cm-1": 1016, "frequencies_at_zone_boundary_cm-1": {"q = (1/2, 0, 0)": [56, 56, 64, 64, 68, 68, 87, 87, 90, 90, 113, 113, 119, 119, 142, 142, 148, 148, 156, 156, 167, 167, 186, 186, 198, 198, 216, 216, 220, 220, 247, 247, 266, 266, 268, 268, 280, 280, 286, 286, 292, 292, 293, 293, 313, 313, 327, 327, 360, 360, 365, 365, 398, 398, 410, 410, 414, 414, 420, 420, 425, 425, 462, 462, 515, 515, 522, 522, 527, 527, 537, 537, 561, 561, 567, 567, 582, 582, 599, 599, 689, 689, 690, 690, 755, 755, 759, 759, 792, 792, 868, 868, 954, 954, 1007, 1007], "q = (0, 0, 1/2)": [60, 60, 61, 61, 63, 63, 89, 89, 89, 89, 116, 116, 135, 135, 140, 140, 153, 153, 155, 155, 164, 164, 176, 176, 194, 194, 212, 212, 238, 238, 243, 243, 257, 257, 267, 267, 281, 281, 285, 285, 294, 294, 299, 299, 311, 311, 326, 326, 338, 338, 365, 365, 400, 400, 418, 418, 418, 418, 423, 423, 427, 427, 465, 465, 495, 495, 521, 521, 522, 522, 528, 528, 572, 572, 579, 579, 581, 581, 598, 598, 689, 689, 690, 690, 743, 743, 757, 757, 825, 825, 889, 889, 940, 940, 990, 990], "q = (1/2, 0, 1/2)": [63, 63, 65, 65, 66, 66, 90, 90, 97, 97, 123, 123, 128, 128, 141, 141, 151, 151, 159, 159, 165, 165, 170, 170, 196, 196, 205, 205, 234, 234, 244, 244, 263, 263, 268, 268, 280, 280, 289, 289, 290, 290, 298, 298, 312, 312, 326, 326, 346, 346, 365, 365, 394, 394, 410, 410, 422, 422, 424, 424, 425, 425, 466, 466, 513, 513, 521, 521, 522, 522, 525, 525, 564, 564, 578, 578, 585, 585, 594, 594, 689, 689, 690, 690, 747, 747, 758, 758, 828, 828, 853, 853, 952, 952, 1004, 1004], "q = (0, 1/2, 1/2)": [87, 87, 110, 110, 129, 129, 138, 138, 150, 150, 156, 156, 166, 166, 182, 182, 206, 206, 207, 207, 225, 225, 231, 231, 238, 238, 240, 240, 256, 256, 257, 257, 276, 276, 282, 282, 301, 301, 314, 314, 332, 332, 344, 344, 349, 349, 349, 349, 360, 360, 361, 361, 386, 386, 390, 390, 423, 423, 424, 424, 475, 475, 477, 477, 491, 491, 497, 497, 506, 506, 539, 539, 551, 551, 555, 555, 626, 626, 630, 630, 638, 638, 664, 664, 795, 795, 799, 799, 815, 815, 816, 816, 918, 918, 922, 922], "q = (0, 1/2, 0)": [88, 88, 106, 106, 130, 130, 130, 130, 155, 155, 158, 158, 160, 160, 185, 185, 211, 211, 211, 211, 222, 222, 228, 228, 238, 238, 246, 246, 250, 250, 259, 259, 274, 274, 289, 289, 293, 293, 326, 326, 331, 331, 333, 333, 351, 351, 353, 353, 355, 355, 359, 359, 380, 380, 401, 401, 426, 426, 429, 429, 471, 471, 471, 471, 486, 486, 494, 494, 514, 514, 541, 541, 552, 552, 555, 555, 626, 626, 628, 628, 636, 636, 668, 668, 795, 795, 799, 799, 814, 814, 815, 815, 918, 918, 922, 922], "q = (1/2, 1/2, 0)": [100, 100, 100, 100, 129, 129, 129, 129, 154, 154, 154, 154, 173, 173, 173, 173, 208, 208, 208, 208, 227, 227, 227, 227, 241, 241, 241, 241, 256, 256, 256, 256, 280, 280, 280, 280, 313, 313, 313, 313, 334, 334, 334, 334, 350, 350, 350, 350, 357, 357, 357, 357, 391, 391, 391, 391, 426, 426, 426, 426, 473, 473, 473, 473, 488, 488, 488, 488, 526, 526, 526, 526, 553, 553, 553, 553, 626, 626, 626, 626, 654, 654, 654, 654, 797, 797, 797, 797, 814, 814, 814, 814, 920, 920, 920, 920], "q = (1/2, 1/2, 1/2)": [100, 100, 100, 100, 133, 133, 133, 133, 155, 155, 155, 155, 171, 171, 171, 171, 208, 208, 208, 208, 224, 224, 224, 224, 242, 242, 242, 242, 255, 255, 255, 255, 280, 280, 280, 280, 313, 313, 313, 313, 335, 335, 335, 335, 348, 348, 348, 348, 361, 361, 361, 361, 387, 387, 387, 387, 423, 423, 423, 423, 476, 476, 476, 476, 492, 492, 492, 492, 523, 523, 523, 523, 553, 553, 553, 553, 627, 627, 627, 627, 652, 652, 652, 652, 797, 797, 797, 797, 815, 815, 815, 815, 920, 920, 920, 920]}, "dispersion_cm-1": {"(ζ, 0, 0)": {"ζ = 0": [0, 0, 0, 59, 66, 68, 80, 90, 102, 108, 119, 121, 124, 133, 135, 141, 155, "…", 878, 930, 969, 992, 1016], "ζ = 1/4*": [33, 35, 57, 59, 67, 67, 80, 89, 93, 103, 108, 117, 119, 137, 138, 143, "…", 873, 939, 965, 997, 1013], "ζ = 1/2": [56, 56, 64, 64, 69, 69, 87, 87, 90, 90, 113, 113, 119, 119, 142, 142, 148, 148, 156, 156, 167, 167, 186, 186, 198, 198, 216, 216, 220, 220, "…", 759, 759, 792, 792, 868, 868, 954, 954, 1007, 1007]}, "(0, ζ, 0)": {"ζ = 0": [0, 0, 0, 59, 66, 68, 90, 102, 108, 119, 121, 124, 133, 135, 141, 153, 154, "…", 877, 930, 962, 969, 992], "ζ = 1/4": [94, 98, 100, 102, 105, 123, 125, 131, 134, 139, 140, 141, 154, 155, 163, "…", 851, 923, 937, 941, 956], "ζ = 1/2": [88, 88, 106, 106, 130, 130, 130, 130, 155, 155, 158, 158, 160, 160, 185, 185, 211, 211, 211, 211, 222, 222, 228, 228, 238, 238, 246, 246, 250, 250, 259, 259, "…", 799, 799, 814, 814, 815, 815, 918, 918, 922, 922]}, "(0, 0, ζ)": {"ζ = 0": [0, 0, 0, 59, 66, 68, 80, 90, 102, 108, 119, 121, 124, 133, 135, 141, 154, "…", 894, 930, 962, 969, 1000], "ζ = 1/4*": [32, 36, 53, 60, 65, 67, 81, 88, 91, 109, 112, 123, 123, 135, 140, "…", 892, 933, 952, 980, 997], "ζ = 1/2": [60, 60, 61, 61, 63, 63, 89, 89, 89, 89, 116, 116, 135, 135, 140, 140, 153, 153, 155, 155, 164, 164, 176, 176, 194, 194, 212, 212, 238, 238, "…", 757, 757, 825, 825, 889, 889, 940, 940, 990, 990]}}, "density_of_states": {"bin_width_cm-1": 100, "percent_of_modes": [4, 18, 18, 16, 13, 11, 7, 4, 4, 4, 0]}, "mean_frequency_cm-1": 401, "mean_frequency_by_element_cm-1": {"Y": 194, "Si": 495, "O": 466}, "debye_temperature_of_the_mean_frequency_K": 770, "widest_gap_cm-1": 44, "branch_groups": [{"branches": 84, "range_cm-1": [0, 694], "kinetic_energy_percent": {"O": 61, "Y": 28, "Si": 10}}, {"branches": 8, "range_cm-1": [738, 894], "kinetic_energy_percent": {"O": 75, "Si": 25}}, {"branches": 4, "range_cm-1": [917, 1016], "kinetic_energy_percent": {"O": 61, "Si": 38}}], "zero_point_energy_meV_per_atom": 74.6, "vibrational_free_energy_meV_per_atom": {"50 K": 75, "100 K": 73, "200 K": 66, "298 K": 52, "600 K": -27, "1000 K": -185}, "vibrational_entropy_J_per_K_mol_atoms": {"50 K": 0.8, "100 K": 3.7, "200 K": 10.8, "298 K": 17.3, "600 K": 31.7, "1000 K": 43.7}, "isochoric_heat_capacity_J_per_K_mol_atoms": {"50 K": 2.1, "100 K": 6.8, "200 K": 14.0, "298 K": 18.1, "600 K": 22.7, "1000 K": 24.1}, "isochoric_specific_heat_at_298_K_J_per_g_K": 0.506, "mean_on_site_force_constant_N_per_m": {"Y": 245, "Si": 539, "O": 245}, "rms_displacement_along_one_axis_at_298_K_Å": {"Y": 0.064, "Si": 0.079, "O": 0.076}, "rms_displacement_along_one_axis_at_0_K_Å": {"Y": 0.035, "Si": 0.046, "O": 0.054}, "rms_displacement_by_axis_at_298_K_Å": {"Y": {"a": 0.067, "b": 0.057, "c": 0.068}, "Si": {"a": 0.056, "b": 0.112, "c": 0.056}, "O": {"a": 0.077, "b": 0.072, "c": 0.079}}}, "measured": ["Measured on Y2SiO5 (C2/c): highest zone-centre phonon 970.5 cm⁻¹ (infrared generalized ellipsometry)."], "ground_state": {"method": "r²SCAN", "program": "dft", "energy_above_hull_meV_per_atom": 80, "magnetic_order": "none"}, "notes_on_the_results": {"notes": ["The zone's boundary is listed only where a wave doubles the cell. The softest mode there has 59% of its kinetic energy on Si, 25% on Y and 15% on O, and moves the atoms mostly along b. Si moves furthest.", "The remaining notes are on the crystal's structure and ground state.", "The crystal lies 80 meV per atom above another structure of this formula, a measured one (COD 1542007) in space group C2/c."]}, "run_times": {"this_property": ["r²SCAN single point (32 atoms, 32 k-points): 22 s on 4 vCPUs (AMD EPYC).", "r²SCAN single point, 128 runs: from 7 s (32 atoms, 32 k-points) to 50 s (64 atoms, 16 k-points) on 16 vCPUs, summing to 50 min.", "r²SCAN single point, 49 runs (128 atoms): from 27 s to 64 s (both of those: 2×2×2 k-mesh) on 16 vCPUs (AMD EPYC), summing to 34 min.", "r²SCAN DFPT permittivity and Born charges with their ground state (32 atoms, 32 k-points, further k-points of its own for the field's response): 28 s on 16 vCPUs (AMD EPYC).", "phonopy, phonon spectrum and thermal properties from given force constants (32 atoms): 8 s on 4 vCPUs (AMD EPYC).", "phonopy, phonon density of states from given force constants (32 atoms): 5 s on 4 vCPUs (AMD EPYC).", "phonopy, phonon dispersion from given force constants (32 atoms): 3 s on 4 vCPUs (AMD EPYC).", "Together these used 22 vCPU-hours."]}}